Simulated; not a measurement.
{"formula": "Eu2NiPdGa4", "space_group": "Amm2", "property": "electric field gradients and quadrupole couplings", "method": {"name": "r²SCAN", "program": "our DFT code", "known_error": "In our tests on 74 crystals, none a known magnet or with a U, 83 quadrupole couplings lay typically 10% from the measured ones, but small ones can be far off, and in four salts with nearly degenerate d orbitals Fe's Mössbauer splittings were mostly 1.6 to 3 times too large."}, "notes": ["The gradients are for atoms at rest. Vzz is the tensor's principal value of largest size. A coupling is the size of eQVzz/h, for the isotope's tabulated quadrupole moment Q (Stone, IAEA, INDC(NDS)-0833, 2021). A site's number counts its element's sites in the structure's order.", "Spin–orbit coupling is left out, which can move the gradients at and beside Eu. In our tests it moved some heavy elements' by next to nothing, and Bi's in Bi₂Se₃ by over half.", "The gradient at Pd is what is left of large parts that cancel. In our repeats of gradients over 0.3 × 10²¹ V/m² that passed our other checks, our DFT code's and VASP's sizes differed by over a quarter at 3 of 36 sites of Pd and 12 of 55 of Pt.", "The gradient at Ni is less sure than the known error says. In our repeats of gradients over 0.3 × 10²¹ V/m² that passed our other checks, our DFT code's and VASP's sizes differed by over a quarter at 17 of 48 sites of Ni and 12 of 44 of Ir, against 4% of all others.", "We haven't compared a gradient at Eu with measurement, so the known error doesn't cover it.", "The gradients are those of the magnetic state, whose order, uneven filling of the orbitals or slight distortion can give a site a gradient or an asymmetry that the structure's symmetry forbids. Where it makes a site's atoms differ, the largest is given. An NQR line leaves out the hyperfine field of that order, which would split it.", "The remaining notes are on the crystal's structure and ground state.", "r²SCAN puts Eu's filled 4f levels too high, which narrows the gap of a compound of divalent Eu or closes it, and its volume can be 5% too small.", "r²SCAN can choose the wrong magnetic order in a metal."], "caution": "Some of these results are doubtful; see the notes after them.", "structure": {"cell": {"a": 7.105, "b": 4.103, "c": 10.828}, "sites": [["Eu", "2a", 0, 0, 0], ["Eu", "2b", 0.5, 0, 0.1077], ["Ni", "2a", 0, 0, 0.2696], ["Pd", "2b", 0.5, 0, 0.8339], ["Ga", "4c", 0.1822, 0, 0.7172], ["Ga", "4c", 0.292, 0, 0.3844]], "relaxed_in": "r²SCAN", "starting_structure": "a calculated one from the Open Quantum Materials Database"}, "values": {"sites": {"Eu1": {"Vzz_1e21_V_per_m2": 13.3, "asymmetry": 0.81, "isotope": "151Eu", "quadrupole_coupling_size_MHz": 290, "highest_NQR_line_MHz": 79.1}, "Eu2": {"Vzz_1e21_V_per_m2": -9.15, "asymmetry": 0.98, "isotope": "151Eu", "quadrupole_coupling_size_MHz": 200, "highest_NQR_line_MHz": 53.0}, "Ni": {"Vzz_1e21_V_per_m2": -2.78, "asymmetry": 0.2, "isotope": "61Ni", "quadrupole_coupling_size_MHz": 10.9, "highest_NQR_line_MHz": 5.49}, "Pd": {"Vzz_1e21_V_per_m2": 6.49, "asymmetry": 0.03, "isotope": "105Pd", "quadrupole_coupling_size_MHz": 104, "highest_NQR_line_MHz": 31.1}, "Ga1": {"Vzz_1e21_V_per_m2": 6.78, "asymmetry": 0.23, "Vzz_axis": "at 80° to its shortest bond (to Ni)", "isotope": "69Ga", "quadrupole_coupling_size_MHz": 28.0, "highest_NQR_line_MHz": 14.1}, "Ga2": {"Vzz_1e21_V_per_m2": 5.63, "asymmetry": 0.51, "Vzz_axis": "at 67° to its shortest bond (to Ni)", "isotope": "69Ga", "quadrupole_coupling_size_MHz": 23.3, "highest_NQR_line_MHz": 12.2}}}, "ground_state": {"method": "r²SCAN", "program": "our DFT code", "energy_above_hull_meV_per_atom": 34, "magnetic_order": "ferromagnetic"}, "notes_on_the_results": {"notes": ["By Löwdin's projections, Ga1's p orbital along the axis of Vzz holds 0.69 electrons, and the two across it 0.79 each on average; Ga2's p orbital along the axis of Vzz holds 0.68 electrons, and the two across it 0.74 each on average. These counts move charge from anions to cations, so they compare only between sites with like neighbours, and to about 0.03 electron. In our tests an imbalance of under 0.2 electron followed the gradient poorly.", "At Eu1, Eu2, Ni and Pd, a coarser mesh of k-points may change the gradient by up to a quarter, or by 0.04 × 10²¹ V/m² where it is small.", "Where the asymmetry is near 1, Vzz's sign and axis say little."]}, "run_times": {"this_property": ["Our DFT code, r²SCAN single point with electric field gradients, 2 runs (8 atoms, spin-polarised): 3.8 min (1,344 k-points) and 5.2 min (2,700 k-points) on 16 vCPUs (Intel Xeon).", "Our DFT code, r²SCAN single point (8 atoms, 640 k-points, spin-polarised): 2.4 min on 16 vCPUs (Intel Xeon).", "Together these used 3.0 vCPU-hours."]}}